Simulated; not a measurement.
{"formula": "LaPuO2Br2", "space_group": "P4mm", "property": "magnetic ground state among collinear orders", "method": {"name": "r²SCAN+rVV10", "program": "dft", "known_error": "On compounds of Ce, Yb and the actinides in our tests, it told rightly whether a magnet has a net moment or is an antiferromagnet in 29 of 41, and gave moments to 30 of 43 that have no magnetic order."}, "notes": ["The moments are spins alone, and a site's is that within a sphere whose radius is about 0.4 of its atom's shortest bond.", "The values with spin–orbit coupling rest on a further run, with no atom moved and the spins started along c. All the others leave it out. A small change in an actinide's spin doesn't show that the coupling matters little.", "A partly filled 5f shell has several states in r²SCAN, and a calculation can end in one that is up to 0.1 eV per atom above the lowest, with another gap and another ranking of the magnetic orders.", "The moments on plutonium are the spins alone, without the orbital moment, which opposes the spin and is usually as large or larger. The real moments on plutonium, and their order, may be quite different, or they may vanish. With five 5f electrons plutonium's real moment is about 1 μB at most, and with six it is zero, so a larger spin here doesn't mean a larger real moment.", "r²SCAN puts the filled 5f levels of plutonium too high and the empty ones too low, so the real gap may be much wider than r²SCAN's, as it was by 1.5 to 2 eV in our tests of three dioxides."], "caution": "Some of these results are doubtful; see the notes after them.", "values": {"magnetic_order": "ferromagnetic", "kind_of_order_is_decided_in_this_method": false, "net_moment_μB_per_formula_unit": 5.0, "magnetisation_T": 0.47, "site_moments_μB": {"Pu": [4.4, 4.36]}, "with_spin_orbit": {"sizes_of_spin_moments_μB": {"Pu": 4.21}, "net_spin_moment_μB_per_formula_unit": 4.84}, "without_it_on_the_same_k_points": {"sizes_of_spin_moments_μB": {"Pu": 4.38}, "net_spin_moment_μB_per_formula_unit": 5.0}, "list_of_orders_from_another_structure_or_filling": [{"order": "spins opposed in 1/4 of the Pu–Pu pairs at 4.08 Å and none at 7.39 Å", "energy_meV_per_magnetic_atom": -60}, {"order": "parallel spins", "energy_meV_per_magnetic_atom": 0}, {"order": "spins opposed in none of the Pu–Pu pairs at 4.08 Å and all at 7.39 Å", "energy_meV_per_magnetic_atom": 0.7}, {"order": "spins opposed in half of the Pu–Pu pairs at 4.08 Å and all at 7.39 Å", "energy_meV_per_magnetic_atom": 6.9}, {"order": "spins opposed in all of the Pu–Pu pairs at 4.08 Å and all at 7.39 Å", "energy_meV_per_magnetic_atom": 10.4}]}, "structure": {"cell": {"a": 4.077, "c": 7.465}, "sites": [["La", "1a", 0, 0, 0], ["Pu", "1b", 0.5, 0.5, 0.3215], ["O", "2c", 0.5, 0, 0.1653], ["Br", "1a", 0, 0, 0.5208], ["Br", "1b", 0.5, 0.5, 0.7992]], "relaxed_in": "r²SCAN+rVV10", "starting_structure": "a calculated one from the Open Quantum Materials Database"}, "ground_state": {"method": "r²SCAN+rVV10", "program": "dft", "energy_above_hull_meV_per_atom": 4}, "notes_on_the_results": {"notes": ["By their coarse meshes of k-points, the list's energies can be several meV off.", "The crystal's strongest bonds, judged by their lengths, formed layers before its relaxation, and now form a three-dimensional network.", "The magnetic order is undecided, since an order that lay near or below parallel spins in rougher runs has no final run on this structure. The values are for the lowest that has one.", "This is the lowest state found from seven collinear starts. The list's distances and energies, per Pu, are from rougher runs with fewer k-points, on the structure to which parallel spins first relaxed. With the two compared states relaxed and with the full k-points, the best other state lies 4.5 meV per Pu higher. The list leaves out further states, from +7.0 up.", "Parallel spins gain 80 meV per Pu by a distortion that changes the crystal's symmetry, to which an opposed order led. Much of that gain may come from another filling of the f orbitals, and not from the atoms' moves.", "A distortion to a lower symmetry shifts atoms by up to 0.02 Å, which is averaged out in the structure that is given. Before that averaging, Pu has 4 O (1 at 2.33 and 3 at 2.36 Å).", "Another order, which lay 0.7 meV per Pu above parallel spins in the rougher runs, has no final run on this state's structure. So their lead may be smaller.", "The list is from before parallel spins gained 80 meV per Pu, so its differences hold much of that gain, and aren't couplings of the spins."]}}